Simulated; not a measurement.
{"formula": "Cs3B6H12Se4Br", "space_group": "P6_3mc", "property": "electronic permittivity and Born charges", "method": {"name": "HSE06 perturbation theory, with the ions held, on the structure from r²SCAN", "program": "dft", "known_error": "In our tests of HSE06 on 19 crystals without moments, the electronic permittivity was typically 2% from the measured one, and at worst 35% too low."}, "notes": ["The indices and the reflectance, at normal incidence, hold well below the gap and above the vibrations, and the polarisability is by Clausius and Mossotti's relation.", "Tensors have x along a and y in the plane of a and b, and a Born tensor is that of the atom at its site's listed position, with a row for each direction of the field. An element's sites are numbered in the structure's order.", "The structure's stability wasn't tested in HSE06.", "The remaining notes are on the crystal's structure and ground state.", "The gap in r²SCAN is typically 20 to 30% too narrow, by our tests."], "structure": {"cell": {"a": 10.721, "c": 8.887}, "sites": [["Cs", "6c", 0.1558, 0.8442, 0], ["B", "6c", 0.2308, 0.7692, 0.3657], ["B", "6c", 0.4363, 0.5637, 0.6689], ["H", "6c", 0.4338, 0.5662, 0.8046], ["H", "6c", 0.4963, 0.5037, 0.6174], ["H", "12d", 0.1076, 0.4044, 0.3236], ["Se", "2b", "1/3", "2/3", 0.2765], ["Se", "6c", 0.2258, 0.7742, 0.5969], ["Br", "2a", 0, 0, 0.254]], "relaxed_in": "r²SCAN", "starting_structure": "a calculated one from the Materials Project"}, "values": {"electronic_permittivity": 3.04, "refractive_index": 1.74, "principal_refractive_indices": [1.745, 1.745, 1.745], "birefringence": 0.0, "reflectance_below_the_gap": 0.074, "electronic_polarisability_Å3_per_formula_unit": 42.8, "electronic_permittivity_tensor": [[3.04, 0, 0], [0, 3.04, 0], [0, 0, 3.04]], "born_charges_e": [{"site": "Cs", "mean": 1.41, "tensor": [[1.33, 0.09, 0], [0.09, 1.43, 0], [0.02, -0.01, 1.47]]}, {"site": "B1", "mean": 0.57, "tensor": [[0.6, -0.31, -0.11], [-0.31, 0.25, 0.07], [-0.09, 0.05, 0.86]]}, {"site": "B2", "mean": 0.6, "tensor": [[0.65, 0.2, 0.28], [0.2, 0.88, -0.16], [0.29, -0.17, 0.27]]}, {"site": "H1", "mean": -0.35, "tensor": [[-0.2, -0.06, -0.15], [-0.06, -0.27, 0.09], [-0.06, 0.04, -0.59]]}, {"site": "H2", "mean": -0.34, "tensor": [[-0.53, 0.13, 0.08], [0.13, -0.37, -0.05], [0, 0, -0.12]]}, {"site": "H3", "mean": -0.35, "tensor": [[-0.31, -0.18, -0.09], [-0.23, -0.39, -0.07], [-0.12, -0.08, -0.34]]}, {"site": "Se1", "mean": -0.51, "tensor": [[-0.42, 0, 0], [0, -0.42, 0], [0, 0, -0.71]]}, {"site": "Se2", "mean": -0.56, "tensor": [[-0.62, 0.06, 0.04], [0.06, -0.55, -0.03], [0.03, -0.02, -0.51]]}, {"site": "Br", "mean": -1.36}]}, "ground_state": {"method": "r²SCAN", "program": "dft", "energy_above_hull_meV_per_atom": 0, "magnetic_order": "none"}, "run_times": {"this_property": ["HSE06 single point (52 atoms, 2×2×2 k-mesh): 2.6 min on 16 vCPUs (Intel Xeon).", "HSE06 DFPT permittivity and Born charges with their ground state (52 atoms, 2×2×2 k-mesh, further k-points of its own for the field's response): 2.6 min on 32 vCPUs (Intel Xeon).", "Together these used 2.1 vCPU-hours."]}}